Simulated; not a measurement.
{"step": "HfHCpCl2* → HfCpCl2* + H*", "abbreviations": {"Cp": "cyclopentadienyl, C5H5"}, "face": "HfN(100)", "about": "Part of a network of reactions for the thermal atomic layer deposition of HfN on itself. The slab was cut from the crystal at rev-vdW-DF2's lattice (a = 4.529 Å), and is 6.9 Å thick, with its lowest 50% of atoms held and Hf and N outermost. In rev-vdW-DF2 it had the lowest surface energy of 6 endings with the film's own formula, of 6 low-index faces that aren't polar, each in its smallest cell. In rev-vdW-DF2's tests of this slab with Cl, CO and an adatom, a finer k-mesh than the energies' moved an energy of adsorption by up to 0.02 eV (1.1%), a wider cell (where the site was the same) by 0.01 eV (0.6%), and more held layers by 0.07 eV (3.0%), where the percentages are of those energies' mean size. Its low work function can bring the program's warning of density in the vacuum, but 7.5 Å more vacuum moved the energies of NH₃, NH₂ and Br by at most 0.001 eV (0.1% of their binding). Vibrations are taken on a rigid slab, so by the reduced mass the stretch of a bond to one of its N, other than H's, can be a quarter or more too low.", "method": "Plane-wave PAW DFT in our DFT code. rev-vdW-DF2 made the structures and vibrations, from starts that learned potentials proposed, and r²SCAN+rVV10, optB88-vdW and RPBE are single points on those structures. optB88-vdW is close kin to rev-vdW-DF2, so their agreement shows little, and RPBE has no dispersion, so it binds large fragments too weakly. A star marks what is adsorbed. Each fragment is alone in its cell on a clean face, where a film that grows is crowded and rough. Energies are electronic, with no zero-point energy unless they say so. The slab is Hf40N40, with its lowest 40 atoms held, in a cell of 1.03 nm² by 25 Å, with a dipole correction. Its k-mesh is 2×2 shifted for structures and 3×3 for energies, which are extrapolated from a Gaussian smearing of 0.2 eV. Each energy had a search for lower electronic states. rev-vdW-DF2's also tested for a magnet, and the other methods have spin only where it found one. Wavenumbers are with the slab held still, so by the reduced mass the stretch of a bond to one of its atoms is too low, by up to about half where that atom is much the lighter. Reactants and products are each at their lowest found, and apart, from runs that aren't among those timed here. Atoms count as bonded within 1.22 times the sum of their covalent radii plus 0.1 Å, and hollows of different stacking aren't told apart.", "search": "The learned potential PET-MAD began 18 scans and 40 guesses with the bonds half made, and refined the lowest, which it also tried at 24 other places. Another learned potential climbed from 32 copies of the lowest tops. DFT tried 2 of the lowest paths, and a lower one may exist. Moves between sites and conformers are taken to be faster than the step. One calculator jumped between all these structures, which is the likely cause of any warning on its trajectory's energy.", "known_errors": ["Against 15 barriers of small molecules on Ru, Rh, Ir and NiAl, derived from measurements (three are those of functionals that match molecular beams, one of them RPBE), the mean absolute error was 0.41 eV (46% of the mean size) in rev-vdW-DF2, 0.50 (55%) in r²SCAN+rVV10, 0.35 (39%) in optB88-vdW and 0.16 (18%) in RPBE. On average rev-vdW-DF2 put the 7 from the gas 0.56 eV (77%) too low, the 5 splittings on the surface 0.29 eV (31%) too low and the 3 recombinations 0.28 eV (22%) too high. In rev-vdW-DF2, 29 differences between them of over 0.2 eV (0.87 on average) were 58% off, and 86% had the right sign. So rev-vdW-DF2 missed our pass mark (0.2 eV and 25%, with differences under 50% off and 85% right in sign). RPBE met it. Trends between faces are barely tested. No measured case had a halogen, a precursor or a large ligand, or was on Mo or a silicide.", "In all 26 whole reactions that were checked against tabulated enthalpies (of metal halides, carbonyls and RuO₄), all four methods put the way from the gaseous precursor to the film too far uphill, by a mean 1.6 to 1.9 eV a molecule (47% to 57% of the mean size). Their spread doesn't show this error, and how it's shared among the steps is unknown.", "A random 162 steps were searched again on PET-MAD alone, about three times as hard and from another seed. In rev-vdW-DF2 its top was over 0.1 eV lower (about 14% of a typical barrier) in 24, and that much higher in 11. Only 10 of the lower ones were converged saddles that lead to the products, and those were at most 0.5 eV lower.", "As a test of the program alone, VASP made r²SCAN+rVV10 single points on the same structures for 1099 steps of smaller fragments without spin. Its barriers differed from our DFT code's by a mean 0.004 eV (0.6% of their mean size), and by at most 0.03."], "outcome": "The top is a saddle that was converged on DFT's forces, with a negative curvature along its mode. DFT relaxations from its two sides gave the structures before and after it. Those could stop at 0.05 eV/Å, so either may be a shelf and no true minimum.", "top_above_the_reactants_eV": {"rev-vdW-DF2": 1.03, "r²SCAN+rVV10": 1.06, "optB88-vdW": 1.02, "RPBE": 1.0, "range": "0.06 eV, 6% of their mean size (0.04 eV without RPBE)"}, "reaction_energy_eV": {"rev-vdW-DF2": 0.76, "r²SCAN+rVV10": 0.72, "optB88-vdW": 0.72, "RPBE": 0.59, "range": "0.17 eV, 24% of their mean size (0.04 eV without RPBE)", "signs": "agree"}, "rates": {"about": "By transition-state theory, at kT/h over the highest in free energy of the top and the two sides, with no tunnelling, diffusion or count of equivalent paths. Where two fragments meet, a constant is per site, and is to be multiplied by both coverages. The adsorbate's atoms vibrate harmonically on a rigid slab, with imaginary modes and those under 50 cm⁻¹ raised to that, which understates the entropy of what is loosely bound.", "°C": [200, 300, 400], "forward": {"rev-vdW-DF2_zero_point_change_to_the_top_eV": -0.09, "rev-vdW-DF2_prefactor_over_the_top_at_300_°C_per_s": "1.6e+13", "log10_rate_constant_per_s": {"rev-vdW-DF2": [3.1, 4.9, 6.2], "r²SCAN+rVV10": [2.8, 4.7, 6.0], "optB88-vdW": [3.2, 5.0, 6.3], "RPBE": [3.5, 5.2, 6.5], "range": [0.7, 0.5, 0.5], "range_without_RPBE": [0.4, 0.3, 0.3]}}, "backward": {"rev-vdW-DF2_zero_point_change_to_the_top_eV": -0.01, "rev-vdW-DF2_prefactor_over_the_top_at_300_°C_per_s": "3.3e+12", "log10_rate_constant_per_s": {"rev-vdW-DF2": [9.8, 10.3, 10.6], "r²SCAN+rVV10": [9.0, 9.6, 10.0], "optB88-vdW": [9.4, 10.0, 10.4], "RPBE": [8.3, 9.1, 9.6], "range": [1.5, 1.2, 1.0], "range_without_RPBE": [0.8, 0.7, 0.6]}}}, "in_rev-vdW-DF2": {"apart": {"HfHCpCl2*": "Hf to 4 Hf and 1 N; Cl to 1 Hf (×2); H to 1 Hf", "HfCpCl2*": "Hf to 4 Hf and 1 N; Cl to 1 Hf (×2)", "H*": "H to 1 Hf"}, "along_the_path": {"before": {"eV_against_the_top_on_the_structures_mesh": -1.03, "parting_Hf1–H14_Å": 1.96, "bonded": "Hf to 4 Hf and 1 N; Cl to 1 Hf (×2); H to 1 Hf"}, "top": {"eV_against_the_top_on_the_structures_mesh": 0.0, "parting_Hf1–H14_Å": 3.35, "bonded": "Hf to 4 Hf and 1 N; Cl to 1 Hf (×2); H to 1 Hf"}, "after": {"eV_against_the_top_on_the_structures_mesh": -0.02, "parting_Hf1–H14_Å": 3.71, "bonded": "Hf to 4 Hf and 1 N; Cl to 1 Hf (×2); H to 2 Hf"}}, "at_the_top": {"bonds_to_the_slab_Å": {"Hf1–N(s)": [2.26], "Hf1–Hf(s)": [3.16, 3.18, 3.28, 3.3], "Cl12–Hf(s)": [2.56], "Cl13–Hf(s)": [2.58], "H14–Hf(s)": [2.03]}, "own_bonds_Å": {"Hf1–C2": 2.45, "Hf1–C4": 2.44, "C2–C4": 1.44, "Hf1–C6": 2.47, "C4–C6": 1.42, "Hf1–C8": 2.5, "C6–C8": 1.42, "Hf1–C10": 2.48, "C2–C10": 1.43, "C8–C10": 1.42, "Hf1–Cl12": 2.53, "Hf1–Cl13": 2.53}, "bader_charge_e": -0.96, "bader_charges_e": {"Hf1": 1.62, "C2": -0.24, "C4": -0.18, "C6": -0.15, "C8": -0.14, "C10": -0.14, "Cl12": -0.71, "Cl13": -0.71}, "work_function_eV": {"clean": 2.87, "with_it": 3.23}, "d_band_centre_of_the_bonded_atoms_when_clean_eV": 1.44, "largest_move_of_a_slab_atom_Å": 0.21, "wavenumbers_cm-1": "222i 41 56 62 79 82 111 117 130 196 219 255 264 275 282 300 584 595 740 756 772 789 814 826 850 873 972 986 1037 1048 1098 1142 1229 1329 1351 1403 1409 3053 3122 3130 3143 3150", "structure_Å": "Hf1 0.00 0.00 2.26; C2 -0.44 -2.28 3.03; H3 -0.93 -3.10 2.50; C4 0.98 -2.06 3.12; H5 1.75 -2.61 2.58; C6 1.21 -1.08 4.12; H7 2.18 -0.67 4.39; C8 -0.05 -0.69 4.66; H9 -0.21 0.07 5.42; C10 -1.06 -1.43 3.99; H11 -2.13 -1.34 4.16; Cl12 -2.21 1.20 2.54; Cl13 1.15 2.23 2.56; H14 3.27 -0.40 1.62; Hf(s) 2.08 -0.88 0.04; Hf(s) -1.04 -1.94 -0.04; Hf(s) 0.98 2.16 -0.01; Hf(s) -2.11 1.13 -0.01; N(s) -0.04 0.14 0.00"}}, "run_times": ["a search for a fragment's poses with the learned potential PET-MAD (94 atoms): 726 s on 16 vCPUs (Intel Xeon).", "a search for a step's saddles with the learned potential PET-MAD (94 atoms): 544 s on 16 vCPUs (AMD EPYC).", "rev-vdW-DF2 search for a saddle and its ends in our DFT code, with the learned potential PET-MAD choosing the steps, 2 runs (94 atoms): 613 s each on 16 vCPUs (AMD EPYC, Intel Xeon).", "rev-vdW-DF2 relaxation of a slab in our DFT code (80 atoms): 41 s on 16 vCPUs (AMD EPYC).", "rev-vdW-DF2 single point on a slab in our DFT code, with a search for lower electronic states, 3 runs (80 to 94 atoms): 50 to 1,188 s each on 16 vCPUs (AMD EPYC, Intel Xeon).", "r²SCAN+rVV10 single point on a slab in our DFT code, with a search for lower electronic states, 2 runs (80 to 94 atoms): 185 to 252 s each on 16 vCPUs (AMD EPYC).", "optB88-vdW single point on a slab in our DFT code, with a search for lower electronic states, 2 runs (80 to 94 atoms): 68 to 100 s each on 16 vCPUs (AMD EPYC).", "RPBE single point on a slab in our DFT code, with a search for lower electronic states, 2 runs (80 to 94 atoms): 60 to 64 s each on 16 vCPUs (AMD EPYC).", "searches for saddles and their ends with a learned potential, and not DFT (94 atoms): 17 s on one shared H100.", "rev-vdW-DF2 force constants of an adsorbate by finite differences in our DFT code, 3 runs (94 atoms): 824 to 992 s each on 16 vCPUs (AMD EPYC, Intel Xeon)."]}